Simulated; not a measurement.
{"formula": "ScTiCo4", "space_group": "F-43m", "property": "electric field gradients and quadrupole couplings", "method": {"name": "r²SCAN", "program": "dft", "known_error": "In our tests on 74 crystals, none a known magnet or with a U, 83 quadrupole couplings lay typically 10% from the measured ones, but small ones can be far off, and in four salts with nearly degenerate d orbitals Fe's Mössbauer splittings were mostly 1.6 to 3 times too large."}, "notes": ["The gradients are for atoms at rest. Vzz is the tensor's principal value of largest size. A coupling is the size of eQVzz/h, for the isotope's tabulated quadrupole moment Q (Stone, IAEA, INDC(NDS)-0833, 2021).", "The gradients are those of the magnetic state, whose order, uneven filling of the orbitals or slight distortion can give a site a gradient or an asymmetry that the structure's symmetry forbids. Where it makes a site's atoms differ, the largest is given. An NQR line leaves out the hyperfine field of that order, which would split it.", "The remaining notes are on the crystal's structure and ground state.", "r²SCAN puts the magnetic metals Cr, Fe and Co too low in energy beside many of their compounds, so one that has been made can seem unstable, most of all where that element is among its competing phases.", "r²SCAN can give a metal moments that are too large, or that the real one lacks, and can choose the wrong order."], "values": {"sites": {"Sc": {"Vzz_1e21_V_per_m2": 0.0}, "Ti": {"Vzz_1e21_V_per_m2": 0.0}, "Co": {"Vzz_1e21_V_per_m2": -5.86, "asymmetry": 0.0, "Vzz_axis": "along ⟨111⟩", "isotope": "59Co", "quadrupole_coupling_size_MHz": 59.5, "highest_NQR_line_MHz": 12.8}}}, "structure": {"cell": {"a": 6.79}, "sites": [["Sc", "4a", 0, 0, 0], ["Ti", "4c", 0.25, 0.25, 0.25], ["Co", "16e", 0.625, 0.625, 0.625]], "relaxed_in": "r²SCAN", "starting_structure": "a calculated one from the Alexandria database"}, "ground_state": {"method": "r²SCAN", "program": "dft", "energy_above_hull_meV_per_atom": 41, "magnetic_order": "ferrimagnetic"}, "notes_on_the_results": {"notes": ["Among the atoms of Co, Vzz lies along 4 different directions.", "By Löwdin's projections, Co's d orbitals hold 7.81 electrons, and dxy + dx²−y² − (dxz + dyz)/2 − dz² is −0.01, with z along the axis of Vzz. These counts move charge from anions to cations, so they compare only between sites with like neighbours, and to about 0.03 electron. A positive imbalance makes Vzz more positive, but uneven p orbitals, which aren't counted, often outweigh it."]}, "run_times": {"this_property": ["r²SCAN single point with electric field gradients (6 atoms, 17×17×17 k-mesh, spin-polarised): 31 s on 16 vCPUs (AMD EPYC).", "r²SCAN single point with electric field gradients (6 atoms, 13×13×13 k-mesh, spin-polarised): 36 s on 4 vCPUs (AMD EPYC).", "r²SCAN single point (6 atoms, 10×10×10 k-mesh, spin-polarised): 22 s on 4 vCPUs (AMD EPYC).", "Together these used 12 vCPU-minutes."]}}